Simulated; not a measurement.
{"formula": "La2Nb2Ge2N", "space_group": "I4/mmm", "property": "a calculation that gave no result", "of": {"calculation": "the spins' linear response", "settings": {"transition": "Curie", "functional": "r2SCAN"}}, "method": {"name": "the spins' linear response, for the crystal as relaxed in r²SCAN", "program": "dft"}, "caution": "The crystal's structure or ground state is in some doubt; see the notes after the results.", "structure": {"cell": {"a": 4.251, "c": 16.224}, "sites": [["La", "4e", 0, 0, 0.1696], ["Nb", "4c", 0, 0.5, 0], ["Ge", "4e", 0, 0, 0.3824], ["N", "2a", 0, 0, 0]], "relaxed_in": "r²SCAN", "starting_structure": "a calculated one from the Alexandria database"}, "ground_state": {"method": "r²SCAN", "program": "dft", "energy_above_hull_meV_per_atom": 31, "magnetic_order": "ferromagnetic", "kind_of_order_is_decided_in_this_method": false}, "notes_on_the_results": {"notes": ["The calculation in r²SCAN gave no ordering temperature. The response couldn't be completed, as happens where a moment dies on the finer mesh or the state is unstable, so there are no values.", "The remaining notes are on the crystal's structure and ground state.", "The magnetic order is undecided, since a rougher run with opposed spins, which are slight within the atomic spheres, ended near or below parallel spins and wasn't followed up. DFT often gives a metal weak moments that the real one lacks, so this one's may not be real."]}, "run_times": {"this_calculation": ["r²SCAN single point (7 atoms, 100 k-points, spin-polarised, light settings): 9 s on 4 vCPUs (AMD EPYC).", "r²SCAN single point with exchange couplings, stopped by an error (7 atoms, 576 k-points, spin-polarised): 30 s on 16 vCPUs (AMD EPYC).", "Together these used 8.6 vCPU-minutes."]}}